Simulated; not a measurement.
{"formula": "Tl2CeSe2Cl2", "space_group": "I4/mmm", "property": "effective masses", "method": {"name": "r²SCAN+rVV10 without spin–orbit coupling or phonons, as the bare bands' conductivity masses, averaged over each edge's carriers at 300 K", "program": "The DFT code and BoltzTraP2 26.3.1"}, "notes": ["A carrier's mass is the harmonic mean over directions.", "The distance to the next band is the least at one k-point, among the states within 0.1 eV of the edge.", "A density-of-states mass gives the effective density of states at 300 K, and can lie under the conductivity mass where a band isn't parabolic.", "Spin–orbit coupling on its heavy atoms can change the masses markedly.", "Values are capped at 50 mₑ. A heavier mass is only rough, and the interpolation's noise can make it far too light.", "Coordinates of k are in the reciprocal axes of the conventional cell.", "The remaining notes are on the crystal's structure and ground state.", "Without spin–orbit coupling, a narrow gap in r²SCAN+rVV10 of a compound of Sb, Te, Hg or Tl can be too wide as well as too narrow."], "caution": "Some of these results are doubtful; see the notes after them.", "structure": {"cell": {"a": 5.563, "c": 15.539}, "sites": [["Tl", "4e", 0, 0, 0.3741], ["Ce", "2a", 0, 0, 0], ["Se", "4c", 0, 0.5, 0], ["Cl", "4e", 0, 0, 0.1713]], "relaxed_in": "r²SCAN+rVV10", "starting_structure": "a calculated one from the Alexandria database"}, "values": {"electron_mass_mₑ": "over 50", "electron_masses_by_direction_mₑ": {"in the ab plane": "over 50", "along c": "over 50"}, "electron_density_of_states_mass_mₑ": 36, "effective_density_of_conduction_states_at_300_K_per_cm3": 5.4e+21, "conduction_bottom_at": "zone-boundary point k = (0.5, 0, 0.5)", "distance_to_the_next_conduction_band_eV": 0.04, "hole_mass_mₑ": 0.48, "hole_masses_by_direction_mₑ": {"in the ab plane": 0.32, "along c": "over 50"}, "hole_density_of_states_mass_mₑ": 1.4, "effective_density_of_valence_states_at_300_K_per_cm3": 4.2e+19, "valence_top_at": "zone-boundary point k = (0.5, 0.5, 0)", "distance_to_the_next_valence_band_eV": 0.94}, "ground_state": {"method": "r²SCAN+rVV10", "program": "dft", "energy_above_hull_meV_per_atom": 139, "magnetic_order": "none"}, "notes_on_the_results": {"notes": ["Electrons, whose edge lies at the zone-boundary point k = (0.5, 0, 0.5): 110 mₑ in the ab plane and 7200 along c, with a harmonic mean of 160. Their density-of-states mass, with all bands and valleys, is 35.9 mₑ. At the edge's own wavevector, the next band lies 0.09 eV higher. Among the states within 0.1 eV of the edge, that vertical distance falls to about 0.04 eV.", "Holes, whose edge lies at the zone-boundary point k = (0.5, 0.5, 0): 0.32 mₑ in the ab plane and 24000 along c, with a harmonic mean of 0.48. Their density-of-states mass, with all bands and valleys, is 1.42 mₑ. At the edge's own wavevector, the next band lies 1.06 eV lower. Among the states within 0.1 eV of the edge, that vertical distance falls to about 0.94 eV.", "HSE06 puts the conduction bottom at zone-boundary point k = (0.5, 0.5, 0), so the electrons' masses may differ from these.", "The conduction band may be cerium's 4f, which r²SCAN misplaces."], "on_the_method": {"known_error": "We have no test on bands as narrow as its electrons', whose masses depend strongly on the functional, and whose real carriers often hop as small polarons."}}, "run_times": {"this_property": ["r²SCAN+rVV10 single point with band energies, 2 runs (7 atoms, 100 k-points): 10 s (bands at 2 k-points) and 15 s (bands at 30 k-points) on 4 vCPUs (Intel Xeon).", "r²SCAN+rVV10 single point with band energies, 5 runs (7 atoms, 100 k-points): from 10 s (bands at 175 k-points) to 26 s (bands at 91 k-points) on 16 vCPUs (Intel Xeon), summing to 96 s.", "BoltzTraP2, band interpolation and Boltzmann transport (7 atoms, 8 bands, 427 irreducible k-points): 13 s on 4 vCPUs (AMD EPYC).", "Together these used 28 vCPU-minutes."]}}